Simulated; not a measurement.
{"formula": "AgMnSnS4", "space_group": "Imma", "property": "electronic permittivity and Born charges", "method": {"name": "HSE06 perturbation theory, with the ions held, on the structure from r²SCAN, in its magnetic order", "program": "dft", "known_error": "In our tests of HSE06 on 15 magnetic insulators, beside four in which it gave no value or didn't finish, the electronic permittivity was typically 6% from the measured one, and no crystal's mean error was much over 10%, except in two compounds of Eu, whose values were 20 and 51% too high."}, "notes": ["The indices and the reflectance, at normal incidence, hold well below the gap and above the vibrations, and the polarisability is by Clausius and Mossotti's relation. A single permittivity is a mean over directions, and the single index and the reflectance follow from the mean electronic permittivity. The principal indices are listed lowest first, and the birefringence is their spread.", "Tensors have x along a and y in the plane of a and b, and a Born tensor is that of the atom at its site's listed position, with a row for each direction of the field. An element's sites are numbered in the structure's order.", "The structure's stability wasn't tested in HSE06.", "The values leave out spin–orbit coupling.", "The remaining notes are on the crystal's structure and ground state.", "r²SCAN can choose the wrong magnetic order, or give one to a crystal that really has none."], "caution": "Some of these results are doubtful; see the notes after them.", "values": {"electronic_permittivity": 9.42, "refractive_index": 3.07, "principal_refractive_indices": [2.907, 3.008, 3.281], "birefringence": 0.373, "reflectance_below_the_gap": 0.259, "electronic_polarisability_Å3_per_formula_unit": 25.8, "electronic_permittivity_tensor": [[10.8, 0, 0], [0, 9.05, 0], [0, 0, 8.45]], "born_charges_e": [{"site": "Ag", "mean": 0.88, "tensor": [[0.99, 0, 0], [0, 0.76, 0], [0, 0, 0.88]]}, {"site": "Mn", "mean": 2.38, "tensor": [[4.13, 0, 0.96], [0, 0.68, 0], [0.73, 0, 2.33]]}, {"site": "Sn", "mean": 4.12, "tensor": [[2.95, 0, 0], [0, 5.06, 1.81], [0, 0.33, 4.36]]}, {"site": "S1", "mean": -1.57, "tensor": [[-2.06, 0, 0], [0, -0.86, -0.55], [0, -0.45, -1.78]]}, {"site": "S2", "mean": -2.12, "tensor": [[-1.97, 0, -0.08], [0, -2.39, 0], [0.1, 0, -2.0]]}]}, "structure": {"cell": {"a": 7.153, "b": 7.399, "c": 11.099}, "sites": [["Ag", "4e", 0, 0.25, 0.6473], ["Mn", "4c", 0.25, 0.25, 0.25], ["Sn", "4a", 0, 0, 0], ["S", "8h", 0, 0.0335, 0.2354], ["S", "8i", 0.244, 0.25, 0.0084]], "relaxed_in": "r²SCAN", "starting_structure": "a calculated one from the Alexandria database"}, "ground_state": {"method": "r²SCAN", "program": "dft", "energy_above_hull_meV_per_atom": 0, "magnetic_order": "antiferromagnetic"}, "notes_on_the_results": {"notes": ["The DFT code puts the error of ε∞ from its k-points at 0.22, or 2.3% of its mean, which is within the 5% that we allow.", "Where the gap without exact exchange is narrow or closed, as it is here, HSE06's electronic permittivity can be far off.", "The remaining notes are on the crystal's structure and ground state.", "Calculated moments can open a gap as narrow as this crystal's in one that is really a metal, as r²SCAN's do in TaSe₂, though a real gap may also be wider."]}, "run_times": {"this_property": ["HSE06 single point (14 atoms, 3×3×3 k-mesh, spin-polarised): 32 s on 16 vCPUs (AMD EPYC).", "HSE06 DFPT permittivity and Born charges with their ground state (14 atoms, 3×3×3 k-mesh, 6×6×6 k-mesh for the field's response in a reduced basis, 2×2×2 k-mesh for the exact exchange in that response, spin-polarised): 59 min on 32 vCPUs (AMD EPYC).", "Together these used 32 vCPU-hours."]}}